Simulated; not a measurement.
{"formula": "Ag5Au2", "space_group": "C2/c", "property": "plasma frequency and Fermi velocity", "method": {"name": "r²SCAN", "program": "The DFT code and BoltzTraP2 26.3.1", "known_error": "In our tests on 28 metals, its plasma frequencies missed the measured ones by 13% in the median and were mostly too high, most of all in the magnets Fe and FeSn, at 1.7 and 2.6 times the measured."}, "notes": ["BoltzTraP2 interpolated the bands from 14525 irreducible k-points. The sums over the Fermi surface are at 300 K, without spin–orbit coupling. The plasma frequency is Drude's, unscreened. All electrons are taken to have one mean free path λ, which isn't calculated. Correlations that make electrons heavier are left out."], "values": {"plasma_frequency_eV": 7.52, "rms_fermi_velocity_1e5_m_per_s": 12.0, "resistivity_times_mean_free_path_1e-16_ohm_m2": 10.8, "lowest_plasma_frequency_eV": 7.26, "highest_plasma_frequency_eV": 7.65, "resistivity_times_mean_free_path_along_best_axis_1e-16_ohm_m2": 10.3, "resistivity_times_mean_free_path_along_worst_axis_1e-16_ohm_m2": 11.7}, "structure": {"cell": {"a": 12.872, "b": 5.018, "c": 7.543, "beta": 92.72}, "sites": [["Ag", "4e", 0, 0.1673, 0.25], ["Ag", "8f", 0.1426, 0.1672, 0.9644], ["Ag", "8f", 0.215, 0.3348, 0.3222], ["Au", "8f", 0.0726, 0.333, 0.6078]], "relaxed_in": "r²SCAN", "starting_structure": "a calculated one from the Alexandria database"}, "ground_state": {"method": "r²SCAN", "program": "dft", "energy_above_hull_meV_per_atom": 10, "magnetic_order": "none"}, "notes_on_the_results": {"notes": ["The plasma frequency is 7.65 eV at 21° from [10−1], 7.63 along b and 7.26 at 9° from [101], with a root mean square of 7.52. On their own k-mesh, these sums have 0.26 states per eV and atom at the Fermi level.", "The resistivity times λ is 10.3 × 10⁻¹⁶ Ω m² along b, 10.4 at 17° from [10−1] and 11.7 at 12° from [101], with a harmonic mean of 10.8."]}, "run_times": {"this_property": ["r²SCAN single point with band energies, 50 runs (14 atoms, 192 k-points): from 13 s (bands at 85 k-points) to 2.0 min (bands at 538 k-points) on 16 vCPUs, summing to 32 min.", "BoltzTraP2, band interpolation and Boltzmann transport, 4 runs (14 atoms, 7 bands): from 9 s (85 irreducible k-points) to 22 s (1,815 irreducible k-points) on 4 vCPUs (AMD EPYC), summing to 56 s.", "BoltzTraP2, band interpolation and Boltzmann transport, 2 runs (14 atoms, 7 bands): 66 s (5,121 irreducible k-points) and 13 min (14,525 irreducible k-points) on 32 vCPUs (AMD EPYC).", "Together these used 16 vCPU-hours."]}}